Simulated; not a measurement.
{"reaction": "[Ag(H₂O)₄]⁺ + C₂H₃N₃ ⇌ [Ag(C₂H₃N₃)(H₂O)₂]⁺ + 2 H₂O", "what": "Binding of C₂H₃N₃, to give Ag(I) with 1 × 1,2,4-triazole, at a net charge of +1", "ligand": {"name": "1,2,4-triazole", "as_a_neutral_molecule": "C₂H₃N₃", "SMILES_without_its_movable_protons,_and_with_its_donors_numbered": "c1[n:3]c[n-:1][n:2]1"}, "about": "An equilibrium in water at 25 °C and infinite dilution, of the sort that decides what wet etches, cleans and polishes dissolve and keep in solution. A complex here has one central atom, and is given in its lowest form found, with whatever number of bound waters that has. Ions and ligands are crossed to fill series, so many of these species would really precipitate, polymerise or react further, or form too slowly to be seen, and none of that is considered.", "series": ["Binding of C₂H₃N₃, to give M(I) with 1 × 1,2,4-triazole, at a net charge of +1", "Binding of L, with a charge of 0, to give Ag(I) with 1 × L, at a net charge of +1", "Binding of C₂H₃N₃, to give Ag(I) with n × 1,2,4-triazole, at a net charge of +1"], "method": {"solvent": "There are two models of the water, both inside a continuum. The fuller one gives each solute 12 explicit outer waters, beyond any that are bound to its centre. The other has no outer waters. The continuum has no hydrogen bonds, and hydrates small or highly charged ions too weakly, so without outer waters a reaction that neutralises charge is often too favourable by many powers of ten.", "structures": "The learned potential OrbMol-v2, with a cheap continuum and corrections from DFT, searched the number of bound waters, the donors, the protons' places, the shape and the conformation. The lowest forms were then relaxed in B3LYP-D4 by PySCF, in C-PCM water with SMD's radii, with def2-SVP on H to F, def2-TZVP on heavier atoms (less the main groups' f functions), and diffuse functions on N, chalcogens and halogens. They were ranked by their free energy in ωB97M-V, the main method, less 8 kJ/mol for each bound water, which is our estimate of its gain from outer waters. The lowest was given outer waters, as were any close second and any likely form with one or two more bound waters, which may last only among outer ones. The lowest of those was then taken, by that method and the potential's vibrations, or by DFT's own where those were in doubt. It's used in every method. The model with no outer waters uses the form from which that cluster was begun, which needn't be its own lowest. Except under its clusters, a species is described below as it is with no outer waters.", "outer_waters": "The learned potential searched about 250 arrangements of the outer waters on that form, and B3LYP-D4 relaxed the whole of the likeliest cluster in which the solute keeps its protons and ligands. Its vibrations are from one-sided differences of DFT's forces, less the potential's estimate of their anharmonic error. A solute X has the chemical potential of X(H₂O)₁₂, less that of (H₂O)₁₂ at a twelfth of the liquid's concentration. One minimum so stands for the liquid's many arrangements. Bound waters may come off as it relaxes, which leaves more than 12 outer ones, and those further ones are subtracted at water's own chemical potential. The solute's conformation isn't searched again among the waters, so it may keep an inner hydrogen bond that they would really open. A free ligand, or an ion with only water's ligands, usually has the mean of two or three independent searches. Any CCSD(T) value with outer waters is ωB97M-V's, plus what CCSD(T) changes in the reaction without them, in which each proton is for this counted as H₃O⁺ less H₂O. There is none if a species has another form among the waters.", "free_energies": "All methods share the terms for nuclear motion: a rigid rotor with B3LYP-D4's unscaled harmonic vibrations, from differences of its forces, with Grimme's free-rotor entropy for modes under about 100 cm⁻¹. Small imaginary wavenumbers, which waters' nearly free turns often give, count as real. The terms include the spin's multiplicity and the symmetry number, which for a complex and its clusters is that of its donors on the nearest ideal polyhedron, halved if it's chiral and its ligand isn't. A linear complex has the whole molecule's, if that is larger. Other forms, conformers and orbital degeneracy aren't counted. Solutes are at 1 mol/L, and water is the pure liquid.", "energies": "Final energies are single points by PySCF, in the def2-TZVPD basis with density fitting, in SMD's continuum of water at 25 °C, with SMD18's radii for Br and I and at least 2 Å for each metal. Elements past Kr have def2's scalar-relativistic core potentials, and there is no other relativity, no spin–orbit coupling and no counterpoise correction. The second continuum is C-PCM, with 1.2 times the van der Waals radii (1.32 Å for H, and at least 2.4 Å for metals) and no surface tensions. The values in a vacuum are on the same structures. There most ions with two or more negative charges don't bind their last electrons, which only the basis holds in. CCSD(T) is a composite estimate of its basis limit in a vacuum, with ωB97M-V's solvation energy added: Hartree–Fock in quadruple zeta, MP2's correlation extrapolated from triple and quadruple zeta (both by PySCF), and Psi4's DLPNO-CCSD(T) less its local MP2 in triple zeta, with its normal cut-offs, but for a tight one on pairs and looser ones on triples. The bases are jun-cc-pV(n+d)Z for H, B to F and Al to Cl, cc-pwCVnZ for the d block, and aug-cc-pwCVnZ less its highest diffuse shell for the heavier p block, with core potentials from Cu on. The d block's outer cores and the heavier p block's d shells are correlated, and other cores are frozen. On 14 small reactions of ours, the local approximation was 0.014 eV (0.6% of their mean size) from canonical CCSD(T) on average, and at most 0.04 eV (3%), and bound every complex a little too weakly.", "water": "With outer waters, a water molecule's chemical potential is the step from (H₂O)₁₂ to (H₂O)₁₃, by the means of about 16 searches of each. Without them, it's that of one molecule in the continuum, at 55.34 mol/L.", "properties": "Charges, spins and Wiberg's bond orders are of ωB97M-V's orbitals in SMD, in intrinsic atomic orbitals that are built on the free atoms' Hartree–Fock orbitals. The frontier levels are that calculation's too, where the lowest empty one is often a diffuse state, and the dipole is about the centre of mass.", "tests": "Of 464 species that were searched again with twice the starts, 13 came out over 14 kJ/mol lower with outer waters, which is 2.5 powers of ten in a constant, and 13 as much higher. The largest fall was 25 kJ/mol. Of 925 searches of outer waters on ions that had several, 1 ended over 25 kJ/mol above their middle one, or the lower of two. Such a stray is left out, but wouldn't be noticed in a complex with a ligand, which nearly always has only one. In 189 reactions with no outer waters, ωB97M-V/def2-QZVPPD was 2.9 kJ/mol from the main method on average (4.2% of their free energies' mean size). In 189 reactions with no outer waters, ωB97M-V by Psi4 was 0.9 kJ/mol from the main method on average (1.3% of their free energies' mean size).", "runs": "The runs below include those on rival forms, whose warnings needn't apply to the forms that are used."}, "doubts": ["Some of these results are doubtful; see the notes after them."], "results": [{"model": "with 12 outer waters", "equation": "[Ag(H₂O)₄]⁺ + C₂H₃N₃ ⇌ [Ag(C₂H₃N₃)(H₂O)₂]⁺ + 2 H₂O", "known_error": "Against 553 binding constants that were measured, or follow from measured constants, ωB97M-V's values with 12 outer waters were 2.5 powers of ten off on average (50% of their mean size), with a mean error of +1.8. The other methods' average misses were: PBE0-D3(BJ) 3.3, r²SCAN-D4 2.9, CCSD(T) 2.5 (on 131). Between like-charged cases that differ only in the ion or the ligand, the 2741 changes were off by 67% of their measured mean size, and 92% of the 1754 of a power of ten or more had the right sign. Within one oxidation state, the 2708 changes were off by 67% of their measured mean size, and 92% of the 1736 of a power of ten or more had the right sign. The check of ωB97M-V, whose marks were 2 powers of ten, 50% and 85%, was missed. For the 270 with a ligand that we class, like this one, as binding by one donor, the mean error was +0.3, with a standard deviation of 1.9. For the 8 with this case's charges, the mean error was +0.3, with a standard deviation of 1.5. For the 23 with this ion, the mean error was +0.3, with a standard deviation of 2.7. Too few have this ligand to give an error for those.", "scatter": "Independent searches of one solute's outer waters scatter by about 6 kJ/mol, which here is a standard deviation of about 1.4 in the value.", "log₁₀ K of binding": {"ωB97M-V": -0.2, "PBE0-D3(BJ)": 0.2, "r²SCAN-D4": 0.3}, "agreement": "The 3 methods differ in sign, and span 0.5. They share the structures and the model of the water, whose errors aren't in that spread."}, {"model": "with no outer waters", "equation": "[Ag(H₂O)₅]⁺ + C₂H₃N₃ ⇌ [Ag(C₂H₃N₃)(H₂O)₂]⁺ + 3 H₂O", "known_error": "Against 553 binding constants that were measured, or follow from measured constants, ωB97M-V's values with no outer waters were 9.3 powers of ten off on average (185% of their mean size), with a mean error of +9.3. The other methods' average misses were: PBE0-D3(BJ) 10.0, r²SCAN-D4 10.1, LC-ωPBE-D3(BJ) 10.4, CCSD(T) 9.1 (on 188). Between like-charged cases that differ only in the ion or the ligand, the 2741 changes were off by 121% of their measured mean size, and 93% of the 1754 of a power of ten or more had the right sign. Within one oxidation state, the 2708 changes were off by 120% of their measured mean size, and 93% of the 1736 of a power of ten or more had the right sign. The check of ωB97M-V, whose marks were 2 powers of ten, 50% and 85%, was missed. For the 270 with a ligand that we class, like this one, as binding by one donor, the mean error was +6.9, with a standard deviation of 5.1. For the 8 with this case's charges, the mean error was +3.2, with a standard deviation of 1.3. For the 23 with this ion, the mean error was +4.9, with a standard deviation of 3.1. Too few have this ligand to give an error for those.", "log₁₀ K of binding": {"ωB97M-V": 4.2, "PBE0-D3(BJ)": 5.7, "r²SCAN-D4": 4.6, "LC-ωPBE-D3(BJ)": 6.5, "CCSD(T)": 6.6}, "agreement": "The 5 methods agree in sign, and span 2.4, or 57% of ωB97M-V's value. They share the structures and the model of the water, whose errors aren't in that spread.", "in_another_continuum": {"ωB97M-V in C-PCM": 3.4}}], "free_energy's_parts_kJ_per_mol": {"ωB97M-V energy in a vacuum": 28.7, "ωB97M-V SMD solvation": -30.0, "B3LYP-D4 nuclear motion, with spin and symmetry": -22.8, "total with no outer waters": -24.1, "ωB97M-V change to the model with outer waters": 25.2, "total with 12 outer waters": 1.1}, "species": [{"species": "[Ag(H₂O)₅]⁺", "spin": "singlet", "coordination_number": 5, "shape": "trigonal bipyramidal", "bonds_to_the_centre": [{"donor": "H₂O", "B3LYP-D4_lengths_Å": [2.478, 2.481, 2.489, 2.504, 2.505], "ωB97M-V_bond_orders": [0.09, 0.09, 0.09, 0.09, 0.09]}], "ωB97M-V_charges_e": {"Ag": 0.76, "H₂O, on average": 0.05}, "most_positive_proton": {"on": "O", "ωB97M-V_charge_e": 0.422, "B3LYP-D4_bond_length_Å": 0.97}, "ωB97M-V_levels_eV": {"highest filled": -9.679, "lowest empty": 0.232}, "ωB97M-V_dipole_D": 1.98, "ωB97M-V_SMD_solvation_energy_kJ_per_mol": -294.4, "CCSD_T1_diagnostic": 0.0101, "B3LYP-D4_zero_point_energy_kJ_per_mol": 302.8, "B3LYP-D4_symmetric_stretch_of_the_bonds_to_the_centre_cm⁻¹": 212, "symmetry_number": 6, "searched": {"relaxations by the learned potential": 264, "constitutions ranked by DFT": 9, "forms that DFT began to relax": 9}, "other_forms": [{"form": "[Ag(H₂O)₄]⁺", "spin": "singlet", "shape": "tetrahedral", "donors": {"H₂O": 4}, "free_energy_above_it_with_no_outer_waters_kJ_per_mol": {"ωB97M-V": -2.3, "PBE0-D3(BJ)": -3.1, "r²SCAN-D4": 1.9, "LC-ωPBE-D3(BJ)": -5.5}}, {"form": "[Ag(H₂O)₃]⁺", "spin": "singlet", "shape": "trigonal planar", "donors": {"H₂O": 3}, "free_energy_above_it_with_no_outer_waters_kJ_per_mol": {"ωB97M-V": -5.5, "PBE0-D3(BJ)": -7.2, "r²SCAN-D4": 1.0, "LC-ωPBE-D3(BJ)": -11.2}}, {"form": "[Ag(H₂O)₂]⁺", "spin": "singlet", "shape": "linear", "donors": {"H₂O": 2}, "free_energy_above_it_with_no_outer_waters_kJ_per_mol": {"ωB97M-V": -3.4, "PBE0-D3(BJ)": -7.4, "r²SCAN-D4": 3.2, "LC-ωPBE-D3(BJ)": -12.3}}], "forms_compared_with_outer_waters": {"about": "Each is from its own search, and as DFT left it. Their free energies are by ωB97M-V and the learned potential's vibrations, and are unsure by about 10 kJ/mol. ", "forms": [{"form": "[Ag(H₂O)₄]⁺", "spin": "singlet", "shape": "tetrahedral", "donors": {"H₂O": 4}, "free_energy_kJ_per_mol": 0}, {"form": "[Ag(H₂O)₃]⁺", "spin": "singlet", "shape": "T-shaped", "donors": {"H₂O": 3}, "free_energy_kJ_per_mol": 24}]}, "its_clusters_with_outer_waters": [{"its_form_in_this_cluster": {"form": "[Ag(H₂O)₄]⁺", "spin": "singlet", "shape": "tetrahedral", "donors": {"H₂O": 4}}, "hydrogen_bonds_given_to_the_outer_waters": 8, "hydrogen_bonds_taken_from_them": 4, "ωB97M-V_charge_on_them_e": 0.33, "B3LYP-D4_bonds_to_the_centre_Å": {"H₂O": [2.318, 2.388, 2.488, 2.581]}, "ωB97M-V_chemical_potential_less_that_with_no_outer_waters_kJ_per_mol": -4.4}, {"hydrogen_bonds_given_to_the_outer_waters": 10, "hydrogen_bonds_taken_from_them": 5, "ωB97M-V_charge_on_them_e": 0.33, "B3LYP-D4_bonds_to_the_centre_Å": {"H₂O": [2.447, 2.479, 2.513, 2.534, 2.548]}, "ωB97M-V_chemical_potential_less_that_with_no_outer_waters_kJ_per_mol": -2.5}]}, {"species": "C₂H₃N₃", "spin": "singlet", "the_ligands'_movable_protons_are_on": {"ring N (like atom 1)": 1}, "most_positive_proton": {"on": "N", "ωB97M-V_charge_e": 0.378, "B3LYP-D4_bond_length_Å": 1.02}, "ωB97M-V_most_negative_donor's_charge_e": -0.51, "ωB97M-V_levels_eV": {"highest filled": -10.079, "lowest empty": 1.347}, "ωB97M-V_dipole_D": 4.02, "ωB97M-V_SMD_solvation_energy_kJ_per_mol": -46.5, "CCSD_T1_diagnostic": 0.0138, "B3LYP-D4_zero_point_energy_kJ_per_mol": 157.5, "symmetry_number": 1, "searched": {"relaxations by the learned potential": 132, "constitutions ranked by DFT": 2, "forms that DFT began to relax": 2}, "its_clusters_with_outer_waters": [{"hydrogen_bonds_given_to_the_outer_waters": 1, "hydrogen_bonds_taken_from_them": 3, "ωB97M-V_charge_on_them_e": -0.1, "ωB97M-V_chemical_potential_less_that_with_no_outer_waters_kJ_per_mol": 20.5}, {"hydrogen_bonds_given_to_the_outer_waters": 1, "hydrogen_bonds_taken_from_them": 3, "ωB97M-V_charge_on_them_e": -0.1, "ωB97M-V_chemical_potential_less_that_with_no_outer_waters_kJ_per_mol": 21.4}, {"hydrogen_bonds_given_to_the_outer_waters": 1, "hydrogen_bonds_taken_from_them": 2, "ωB97M-V_charge_on_them_e": -0.1, "ωB97M-V_chemical_potential_less_that_with_no_outer_waters_kJ_per_mol": 20.8}]}, {"species": "[Ag(C₂H₃N₃)(H₂O)₂]⁺", "spin": "singlet", "coordination_number": 3, "shape": "distorted T-shaped", "opposite_each_other": ["H₂O and ring N (like atom 3) of C₂H₃N₃"], "bonds_to_the_centre": [{"donor": "ring N (like atom 3) of C₂H₃N₃", "B3LYP-D4_lengths_Å": [2.142], "ωB97M-V_bond_orders": [0.27]}, {"donor": "H₂O", "B3LYP-D4_lengths_Å": [2.25, 2.557], "ωB97M-V_bond_orders": [0.15, 0.06]}], "ωB97M-V_charges_e": {"Ag": 0.73, "C₂H₃N₃": 0.15, "H₂O, on average": 0.06}, "the_ligands'_movable_protons_are_on": {"ring N (like atom 1)": 1}, "most_positive_proton": {"on": "O", "ωB97M-V_charge_e": 0.434, "B3LYP-D4_bond_length_Å": 0.971}, "ωB97M-V_levels_eV": {"highest filled": -9.915, "lowest empty": 0.426}, "ωB97M-V_dipole_D": 5.98, "ωB97M-V_SMD_solvation_energy_kJ_per_mol": -278.5, "CCSD_T1_diagnostic": 0.0126, "B3LYP-D4_zero_point_energy_kJ_per_mol": 284.4, "symmetry_number": 1, "searched": {"relaxations by the learned potential": 528, "constitutions ranked by DFT": 43, "forms that DFT began to relax": 14}, "other_forms": [{"form": "[Ag(C₂H₃N₃)(H₂O)]⁺", "spin": "singlet", "shape": "linear", "donors": {"ring N (like atom 3) of C₂H₃N₃": 1, "H₂O": 1}, "the_ligands'_movable_protons_are_on": {"ring N (like atom 1)": 1}, "free_energy_above_it_with_no_outer_waters_kJ_per_mol": {"ωB97M-V": -1.6, "PBE0-D3(BJ)": -3.9, "r²SCAN-D4": -0.5, "LC-ωPBE-D3(BJ)": -4.8}}, {"form": "[Ag(C₂H₃N₃)(H₂O)]⁺", "spin": "singlet", "shape": "linear", "donors": {"ring N (like atom 1) of C₂H₃N₃": 1, "H₂O": 1}, "the_ligands'_movable_protons_are_on": {"ring N (like atom 3)": 1}, "free_energy_above_it_with_no_outer_waters_kJ_per_mol": {"ωB97M-V": 2.9, "PBE0-D3(BJ)": 1.2, "r²SCAN-D4": 3.4, "LC-ωPBE-D3(BJ)": 0.5}}], "B3LYP-D4_harmonic_wavenumbers_cm⁻¹": "52i 12i 19 27 52 69 122 136 163 196 266 304 321 426 544 642 668 692 898 910 985 1012 1085 1163 1197 1287 1332 1422 1511 1569 1573 1577 3277 3285 3581 3750 3763 3824 3842", "B3LYP-D4_atoms_Å": "Ag 0.000 0.000 0.000; C 1.278 0.689 -2.831; N 0.170 0.659 -2.030; C -0.807 1.145 -2.797; N -0.291 1.444 -3.992; N 1.029 1.162 -4.035; H 2.264 0.356 -2.510; H -1.851 1.284 -2.523; O 0.404 -0.916 2.015; O -2.324 0.411 0.983; H -0.775 1.833 -4.802; H -0.009 -0.402 2.729; H 1.348 -0.949 2.240; H -2.653 1.265 0.659; H -2.266 0.524 1.945", "forms_compared_with_outer_waters": {"about": "Each is from its own search, and as DFT left it. Their free energies are by ωB97M-V and the learned potential's vibrations, and are unsure by about 10 kJ/mol. ", "forms": [{"form": "[Ag(C₂H₃N₃)(H₂O)₂]⁺", "spin": "singlet", "shape": "T-shaped", "donors": {"ring N (like atom 3) of C₂H₃N₃": 1, "H₂O": 2}, "the_ligands'_movable_protons_are_on": {"ring N (like atom 1)": 1}, "free_energy_kJ_per_mol": 0}, {"form": "[Ag(C₂H₃N₃)(H₂O)]⁺", "spin": "singlet", "shape": "linear", "donors": {"ring N (like atom 3) of C₂H₃N₃": 1, "H₂O": 1}, "the_ligands'_movable_protons_are_on": {"ring N (like atom 1)": 1}, "free_energy_kJ_per_mol": 8}]}, "its_clusters_with_outer_waters": [{"hydrogen_bonds_given_to_the_outer_waters": 5, "hydrogen_bonds_taken_from_them": 3, "ωB97M-V_charge_on_them_e": 0.14, "B3LYP-D4_bonds_to_the_centre_Å": {"ring N (like atom 3) of C₂H₃N₃": [2.141], "H₂O": [2.211, 2.667]}, "ωB97M-V_chemical_potential_less_that_with_no_outer_waters_kJ_per_mol": 15.6}], "the_first_cluster's_B3LYP-D4_atoms_Å": "Ag 0.000 0.000 0.000; C 1.050 0.512 -2.960; N 0.220 0.876 -1.942; C -0.415 1.959 -2.400; N 0.021 2.221 -3.630; N 0.951 1.313 -4.003; H 1.720 -0.345 -2.922; H -1.158 2.551 -1.870; O 1.304 1.799 1.475; O -2.299 1.999 1.297; H -0.247 2.980 -4.295; H 0.693 1.850 2.228; H 2.139 1.429 1.855; H -1.922 2.729 0.739; H -2.723 1.357 0.675; O -0.546 -1.220 1.762; H -0.769 -0.557 2.463; H 0.214 -1.747 2.131; O -2.400 5.787 1.953; H -2.975 5.081 2.338; H -3.011 6.476 1.652; O 1.546 -2.403 2.957; H 1.317 -3.201 3.457; H 1.582 -1.679 3.625; O -2.818 -2.265 0.621; H -2.010 -1.998 1.118; H -3.442 -2.573 1.296; O -3.419 0.199 -0.431; H -4.379 0.291 -0.521; H -3.278 -0.710 -0.067; O 1.447 -0.080 4.443; H 1.431 0.010 5.408; H 0.628 0.350 4.115; O -0.349 3.935 -5.796; H 0.015 4.829 -5.711; H 0.346 3.416 -6.267; O -1.014 0.909 3.375; H -1.640 0.913 4.114; H -1.482 1.366 2.622; O -1.425 4.158 -0.091; H -0.439 4.179 -0.120; H -1.696 4.824 0.581; O 1.330 3.950 -0.184; H 1.807 4.680 0.237; H 1.395 3.196 0.454; O 3.466 0.666 2.723; H 2.872 0.404 3.463; H 4.071 1.322 3.102; O -3.793 3.607 2.933; H -3.357 2.949 2.336; H -4.730 3.596 2.683; O 1.515 2.063 -6.690; H 2.429 2.365 -6.809; H 1.489 1.673 -5.785"}], "notes_on_the_results": {"doubts": ["[Ag(H₂O)₅]⁺: It has an imaginary wavenumber of 127i cm⁻¹, which was counted as real, so it may not be a minimum."]}, "run_times": ["a search by a learned potential (OrbMol-v2, with a cheap continuum), with single points by B3LYP-D4 in C-PCM water in PySCF, 4 runs (3 to 18 atoms): 18 to 265 s each on 8 vCPUs (AMD EPYC, Intel Xeon).", "relaxation of the likeliest forms by B3LYP-D4 in C-PCM water, in PySCF, 3 runs (3 to 13 atoms): 17 to 245 s each on 4 vCPUs (AMD EPYC).", "a search by a learned potential (OrbMol-v2, with a cheap continuum), with single points and forces by B3LYP-D4 in C-PCM water in PySCF, 3 runs (16 to 18 atoms): 85 to 287 s each on 8 vCPUs (Intel Xeon).", "relaxation of the likeliest forms by B3LYP-D4 in C-PCM water, in PySCF, 5 runs (16 to 18 atoms): 109 to 467 s each on 8 vCPUs (AMD EPYC, Intel Xeon).", "vibrations by B3LYP-D4 in C-PCM water, in PySCF, 7 runs (3 to 13 atoms): 5 to 359 s each on 4 vCPUs (AMD EPYC, Intel Xeon).", "def2-TZVPD single points in PySCF, in four functionals in SMD water, and in ωB97M-V also in C-PCM and a vacuum, 12 runs (3 to 18 atoms): 11 to 392 s each on 4 vCPUs (AMD EPYC, Intel Xeon).", "vibrations by B3LYP-D4 in C-PCM water, in PySCF, 2 runs (15 to 16 atoms): 132 to 167 s each on 16 vCPUs (AMD EPYC).", "a search of outer waters by a learned potential (OrbMol-v2, with a cheap continuum), 10 runs (44 to 54 atoms): 672 to 1,021 s each on 32 vCPUs (AMD EPYC, Intel Xeon).", "relaxation with outer waters by B3LYP-D4 in C-PCM water, in PySCF, 10 runs (44 to 54 atoms): 391 to 939 s each on 16 vCPUs (AMD EPYC, Intel Xeon).", "def2-TZVPD single points in PySCF, in three functionals in SMD water, 10 runs (44 to 54 atoms): 509 to 1,289 s each on 16 vCPUs (AMD EPYC, Intel Xeon).", "vibrations with outer waters by B3LYP-D4 in C-PCM water, in PySCF, 9 runs (44 to 54 atoms): 1,163 to 2,375 s each on 32 vCPUs (AMD EPYC, Intel Xeon).", "a search for forms with more bound waters by a learned potential (OrbMol-v2, with a cheap continuum), with single points by B3LYP-D4 in C-PCM water in PySCF (18 atoms): 53 s on 8 vCPUs (AMD EPYC)."]}